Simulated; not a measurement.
{"formula": "DyP", "space_group": "Fm-3m", "property": "surface energy and work function", "of": {"face": "(1 0 0)", "termination": "DyP, with DyP at 2.83 Å beneath it as cut"}, "method": {"name": "r²SCAN on a slab", "program": "our DFT code", "known_error": "In our r²SCAN tests, work functions were 0.2 eV too low on average and up to 0.7 (37 faces of 16 crystals), and five elements' mean surface energies within 21% of measurement; compounds' are untested."}, "notes": ["The surface stress is rough: in our test on one face of a metal, it went from 0.8 to 1.9 N/m with the mesh and the thickness.", "The cut breaks 12.5 Dy–P (2.83 Å) bonds per nm², for the two new faces together.", "The slab is bare and stoichiometric. A learned potential (PET-OMat) chose its cut and starting positions, from which r²SCAN relaxed it. A reconstruction may have been missed, and no other thickness was tried.", "The remaining notes are on the crystal's structure and ground state.", "Dy is calculated as trivalent, with its 4f electrons held in the core, so their moment and levels are left out. Its PAW file is pslibrary's, regenerated with an added f projector that was set by agreement with VASP."], "values": {"surface_energy_J_per_m2": 0.84, "work_function_eV": 4.11, "tensile_surface_stress_averaged_over_directions_N_per_m": 1.4, "outer_atoms_move_out_from_slab_middle_A": {"P": 0.03, "Dy": -0.1}}, "structure": {"cell": {"a": 5.665}, "sites": [["Dy", "4a", 0, 0, 0], ["P", "4b", 0.5, 0.5, 0.5]], "relaxed_in": "r²SCAN", "starting_structure": "a calculated one from the Materials Project", "slab": {"atoms": 12, "thickness_A": 17.0, "surface_cell": {"a": 4.01, "b": 4.01, "gamma": 90.0}}}, "ground_state": {"method": "r²SCAN", "program": "our DFT code", "energy_above_hull_meV_per_atom": 0, "magnetic_order_without_4f_moments": "none"}, "run_times": {"this_property": ["The learned potential PET-OMat, first guess at the structure, which DFT may not use (2 atoms): 10 s on 4 vCPUs (AMD EPYC).", "The learned potential PET-OMat, screening and relaxations of candidate slabs, 3 runs (at most 112 atoms): from 15 s to 38 s (both of those: 1 face) on 16 vCPUs, summing to 80 s.", "Our DFT code, r²SCAN relaxation in a fixed cell (12 atoms, 81 k-points, cell with vacuum, 4 steps): 23 s on 4 vCPUs (Intel Xeon 6975P-C).", "Our DFT code, r²SCAN relaxation in a fixed cell, 3 runs (cell with vacuum): from 13 s (16 atoms, 63 k-points, 4 steps) to 36 s (32 atoms, 35 k-points, 5 steps) on 16 vCPUs (AMD EPYC), summing to 70 s.", "Our DFT code, r²SCAN single point, 5 runs: from 19 s (12 atoms, 196 k-points, cell with vacuum) to 57 s (4 atoms, 2,310 k-points) on 4 vCPUs, summing to 3.6 min.", "Our DFT code, r²SCAN single point, 3 runs (cell with vacuum): from 18 s (16 atoms, 140 k-points) to 43 s (32 atoms, 70 k-points) on 16 vCPUs (AMD EPYC), summing to 87 s.", "Together these used 80 vCPU-minutes.", "These runs were for 4 cuts of its faces together."]}}